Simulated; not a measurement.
{"formula": "InSe", "space_group": "I4/mmm", "property": "relaxed structure and formation energy", "method": {"name": "r²SCAN", "program": "dft", "known_error": "On compounds other than oxides and halides in our tests, it missed measured formation enthalpies by 0.06 eV per atom and volumes by 1.6% on average. Its competing phases and elements may have used one too. Put on one zero, their energies agreed within 0.13 meV per atom in nine of ten, but about one magnetic run in fifty ended in another state."}, "notes": ["A learned potential took the relaxation's first steps, and DFT finished it. No distortion of lower symmetry was looked for, except any that an order of spins or orbitals brings, so the crystal may be unstable against one.", "The hull is built from a list of measured and predicted phases of these elements, in the same method. Most of those were relaxed by a learned potential and then loosely by DFT, which in a few left the potential's cell as it was."], "caution": "Some of these results are doubtful; see the notes after them.", "structure": {"cell": {"a": 4.173, "c": 11.504}, "sites": [["In", "4e", 0, 0, 0.1228], ["Se", "4e", 0, 0, 0.3528]], "relaxed_in": "r²SCAN", "before_relaxation": {"source": "a calculated one from the Materials Cloud three-dimensional crystals database, as copied in the data set Massive Atomic Diversity", "space_group": "I4/mmm", "cell": {"a": 4.132, "c": 11.379}, "sites": [["In", "4e", 0, 0, 0.1239], ["Se", "4e", 0, 0, 0.3577]]}}, "values": {"formation_energy_eV_per_atom": -0.606, "energy_above_hull_meV_per_atom": 76, "cohesive_energy_eV_per_atom": 3.07, "band_gap_eV": 0.0, "states_at_fermi_level_per_eV_per_atom": 0.04, "unenhanced_sommerfeld_coefficient_mJ_per_K2_per_mol_of_atoms": 0.09, "density_g_per_cm3": 6.43, "volume_Å3_per_atom": 25.04, "magnetic_order": "none", "dimensions_of_bonding": 3, "is_polar": false, "nearest_neighbours_Å": {"In–Se": 2.65}, "neighbours": {"In": "5 Se (1 at 2.65 and 4 at 2.96 Å) and 1 In at 2.82 Å", "Se": "5 In (1 at 2.65 and 4 at 2.96 Å)"}, "lowest_mixture_of_other_formulas": [{"formula": "In4Se3", "space_group": "Pnnm", "share_of_atoms": 0.553, "formation_energy_eV_per_atom": -0.566, "structure_is_from": "the Materials Project"}, {"formula": "In7Se10", "space_group": "R32", "share_of_atoms": 0.447, "formation_energy_eV_per_atom": -0.688, "structure_is_by_analogy": true}], "energy_above_that_mixture_meV_per_atom": 15}, "measured": ["Measured on InSe (γ, R3m): band gap 1.26 eV (single crystal, 300 K, direct).", "Measured on InSe (phase not stated): band gap 1.3 eV (298 K, direct, bulk).", "Measured on InSe (rhombohedral, R3m): band gap 1.32 eV (indirect).", "Measured on InSe (phase not stated): density 5.55 g/cm³.", "Measured on InSe (R3m): formation enthalpy -118 kJ/mol (at 298 K).", "Measured on InSe (rhombohedral, R3m): formation enthalpy -118 kJ/mol, or -0.6115 eV/atom (298 K).", "Measured on InSe (phase not stated): formation enthalpy -118 kJ/mol (298.15 K)."], "notes_on_the_results": {"notes": ["The states at the Fermi level are averaged over about 0.1 eV. Its bands overlap so little that this average may be what gives it most of them, so they and the Sommerfeld coefficient are only rough.", "Through its 5 Se, In shares edges with 8 In, and corners with 4 In (In–Se–In 169°).", "The formation energy is relative to tetragonal In and trigonal Se.", "The crystal lies 76 meV per atom above another structure of this formula, one from the Materials Project in space group P6_3/mmc. That structure has a formation energy of −0.682 eV per atom and 30.9 Å³ per atom, and is listed with 8 atoms in its primitive cell. On its own mesh of k-points, that structure's gap is 0.9 eV in r²SCAN (a full calculation, which looks between those k-points, may find it up to 1 eV narrower, or closed). The Materials Project or the COD lists a sample in that space group.", "No moments survive from a start with parallel spins.", "It has no gap, as the valence and conduction bands overlap, by at least 0.09 eV.", "Its bands, in r²SCAN, touch or overlap only slightly, and that functional can close a real gap."]}, "run_times": {"relaxation_and_ground_state": ["r²SCAN single point, 3 runs (4 atoms): from 3 s (288 k-points, light settings) to 10 s (100 k-points, spin-polarised) on 4 vCPUs, summing to 18 s.", "r²SCAN relaxation, 2 runs (4 atoms, 5 steps): 7 s (400 k-points) and 63 s (2,048 k-points) on 4 vCPUs.", "r²SCAN single point with band energies, 3 runs (4 atoms, 512 k-points): from 7 s (bands at 187 k-points) to 12 s (bands at 626 k-points) on 4 vCPUs (Intel Xeon), summing to 28 s.", "Together these used 7.7 vCPU-minutes."]}}